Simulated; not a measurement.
{"formula": "Ca6MgIn3", "space_group": "P2_1/m", "property": "plasma frequency and Fermi velocity", "method": {"name": "r²SCAN", "program": "The DFT code and BoltzTraP2 26.3.1", "known_error": "In our tests on 28 metals, its plasma frequencies missed the measured ones by 13% in the median and were mostly too high, most of all in the magnets Fe and FeSn, at 1.7 and 2.6 times the measured."}, "notes": ["BoltzTraP2 interpolated the bands from 1812 irreducible k-points. The sums over the Fermi surface are at 300 K, without spin–orbit coupling. The plasma frequency is Drude's, unscreened. All electrons are taken to have one mean free path λ, which isn't calculated. Correlations that make electrons heavier are left out."], "values": {"plasma_frequency_eV": 1.72, "rms_fermi_velocity_1e5_m_per_s": 3.01, "resistivity_times_mean_free_path_1e-16_ohm_m2": 53.3, "lowest_plasma_frequency_eV": 1.36, "highest_plasma_frequency_eV": 1.93, "resistivity_times_mean_free_path_along_best_axis_1e-16_ohm_m2": 43.6, "resistivity_times_mean_free_path_along_worst_axis_1e-16_ohm_m2": 83.7}, "structure": {"cell": {"a": 9.583, "b": 5.53, "c": 12.276, "beta": 109.83}, "sites": [["Ca", "2e", 0.0334, 0.25, 0.4194], ["Ca", "2e", 0.2411, 0.25, 0.0018], ["Ca", "2e", 0.3596, 0.25, 0.3367], ["Ca", "2e", 0.3988, 0.25, 0.6267], ["Ca", "2e", 0.669, 0.25, 0.2031], ["Ca", "2e", 0.8444, 0.25, 0.8266], ["Mg", "2e", 0.5418, 0.25, 0.9153], ["In", "2e", 0.11, 0.25, 0.7186], ["In", "2e", 0.7312, 0.25, 0.5252], ["In", "2e", 0.9619, 0.25, 0.1249]], "relaxed_in": "r²SCAN", "starting_structure": "a calculated one from the Alexandria database"}, "ground_state": {"method": "r²SCAN", "program": "dft", "energy_above_hull_meV_per_atom": 52, "magnetic_order": "none"}, "notes_on_the_results": {"notes": ["The plasma frequency is 1.93 eV at 5° from the normal to the bc plane, 1.80 along b and 1.36 at 5° from c, with a root mean square of 1.72. On their own k-mesh, these sums have 0.38 states per eV and atom at the Fermi level.", "The resistivity times λ is 43.6 × 10⁻¹⁶ Ω m² at 2° from the normal to the bc plane, 46.9 along b and 83.7 at 2° from c, with a harmonic mean of 53.3."]}, "run_times": {"this_property": ["r²SCAN single point with band energies, 10 runs (20 atoms, 72 k-points): from 19 s (bands at 39 k-points) to 2.1 min (bands at 906 k-points) on 16 vCPUs (Intel Xeon), summing to 13 min.", "BoltzTraP2, band interpolation and Boltzmann transport, 5 runs (20 atoms): from 3 s (11 bands, 39 irreducible k-points) to 21 s (10 bands, 1,812 irreducible k-points) on 4 vCPUs (AMD EPYC), summing to 36 s.", "Together these used 3.4 vCPU-hours."]}}